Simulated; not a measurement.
{"formula": "TiTe2", "space_group": "P-3m1", "property": "the band gap in LAK, TASK, mTASK or HLE17, semilocal stand-ins for a hybrid", "method": {"name": "a meta-GGA made for gaps, starting from the crystal as relaxed in r²SCAN+rVV10", "program": "VASP 6.6.1", "settings": {"functional": "HLE17"}, "run_in": "HLE17", "in_general": "Each meta-GGA is self-consistent on the ground state's structure and magnetic order, without spin–orbit coupling. Against measured gaps, our mean signed errors for s–p semiconductors and for insulators over 4.5 eV were: TASK +0.1 and −0.5 eV, mTASK +0.4 and +0.5, LAK −0.2 and −2.4, HLE17 −0.3 and −1.7, and r²SCAN −0.6 and −2.5. All were low for oxides with empty d shells, and TASK averaged −0.7 in oxides and fluorides. VASP gives the levels, and our own scripts find the band edges. Any check in GPAW calls Libxc through a wrapper of our own for LAK and HLE17, and makes some of its PAW files afresh.", "caveats": ["HLE17's authors scaled its exchange and correlation empirically, partly to match semiconductors' measured band gaps, and this crystal may have been among those used."]}, "values": {"band_gap_in_HLE17_in_eV": 0, "excess_of_the_least_direct_gap_over_the_band_gap_in_HLE17_in_eV": null}, "structure": {"cell": {"a": 3.78, "c": 6.622}, "sites": [["Ti", "1a", 0, 0, 0], ["Te", "2d", "1/3", "2/3", 0.2565]], "relaxed_in": "r²SCAN+rVV10", "starting_structure": "a measured one from the Crystallography Open Database"}, "notes_on_the_results": {"notes": ["Band gap in HLE17, by VASP, on the structure that r²SCAN+rVV10 gave: none, as the valence and conduction bands overlap, by at least 0.40 eV. It was run without spin, as the ground state has no moments, so a gap that needs moments, as a Mott insulator's does, would be missed.", "Band gap in r²SCAN+rVV10 itself, by our DFT code in the ground state: none, as the valence and conduction bands overlap, by at least 0.59 eV."]}, "run_times": {"this_calculation": ["VASP, HLE17 ground state and band-edge search (3 atoms, 320 k-points): 87 s on 16 vCPUs (AMD EPYC)."]}}